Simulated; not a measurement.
{"formula": "Li3Mg2WO6", "space_group": "C2/m", "property": "band gap", "method": {"name": "HSE06, without phonons or spin–orbit coupling", "program": "dft", "known_error": "In our one test on a magnet of a 4d or 5d metal HSE06's gap was about 2 eV wider than the measured one, and in 44 magnetic insulators of 3d metals it missed by 0.7 eV on average."}, "notes": ["Whether the gap is direct is judged in the zone of the magnetic cell, which is twice as large as the crystal's primitive cell and folds its bands.", "Spin–orbit coupling, which is left out, may change this gap.", "An atomic sphere holds only a third to three quarters of a 4d or 5d ion's spin.", "The remaining notes are on the crystal's structure and ground state.", "The gap in r²SCAN+U may be too narrow, but a U on Mo or W can also open a gap in a crystal that is really a metal.", "The magnetic orders were compared without spin–orbit coupling, which is strong on W, and can change which is lowest.", "r²SCAN+U can choose the wrong magnetic order, or give one to a crystal that really has none.", "A U can give moments to a compound with one d electron that really has none, as it does the metal SrVO₃, and VO₂, whose ions really pair."], "caution": "Some of these results are doubtful; see the notes after them.", "structure": {"cell": {"a": 5.134, "b": 9.052, "c": 5.092, "beta": 108.87}, "sites": [["Li", "2a", 0, 0, 0], ["Li", "4g", 0, 0.3185, 0], ["Mg", "4h", 0, 0.1702, 0.5], ["W", "2d", 0, 0.5, 0.5], ["O", "4i", 0.2586, 0, 0.7194], ["O", "8j", 0.2372, 0.338, 0.7338]], "relaxed_in": "r²SCAN+U (U = 3 eV on W)", "starting_structure": "a calculated one from the Alexandria database"}, "values": {"band_gap_eV": 1.82, "gap_type": "indirect", "least_direct_gap_eV": 1.86, "band_gap_with_spin_orbit_eV": null, "sizes_of_the_largest_moments_within_atomic_spheres_μB": {"W": 0.42}}, "ground_state": {"method": "r²SCAN+U", "program": "dft", "energy_above_hull_meV_per_atom": 48, "band_gap_eV": 1.87, "band_gap_with_spin_orbit_eV": 1.84, "magnetic_order": "antiferromagnetic"}, "notes_on_the_results": {"notes": ["HSE06 can hold up moments and open a false gap in a compound of a 4d or 5d metal that is really a metal, as many ruthenates and molybdates are.", "HSE06 with spin–orbit coupling isn't set up here for magnets. The change that the coupling makes in r²SCAN+U would leave a gap of 1.80 eV, but what it does to this partly filled shell there needn't hold in HSE06.", "The remaining notes are on the crystal's structure and ground state.", "The lowest calculated mixture of competing phases rests on the fitted energy of W, with which that metal's compounds are usually off by 0.1 eV for each of its atoms, and seldom by over 0.3. Alloys and other metal-rich compounds of W are left out in r²SCAN+U, and one of them might lower the mixture."]}, "run_times": {"this_property": ["HSE06 single point with band energies, 2 runs (24 atoms, 32 k-points, bands at 2 k-points, spin-polarised): 44 to 53 s each on 16 vCPUs (Intel Xeon).", "PBEsol+U single point, 2 runs (24 atoms, 12 k-points, spin-polarised): 8 to 10 s each on 4 vCPUs (Intel Xeon).", "PBEsol+U search for the lowest filling of the orbitals (24 atoms, 12 k-points, spin-polarised, light settings): 38 s on 4 vCPUs (Intel Xeon).", "Together these used 30 vCPU-minutes."]}}